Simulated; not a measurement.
{"formula": "K6Na14MgTl18", "space_group": "Pm-3", "property": "band gap", "method": {"name": "HSE06, without phonons or spin–orbit coupling, but for the values that name the coupling", "program": "dft", "known_error": "In our tests on 27 semiconductors to which it gave under 1 eV, HSE06 missed the measured gap by 0.2 eV on average."}, "notes": ["HSE06's band edges were sought on its k-mesh, at points where the ground state's bands lie at or near their edges, and where its own levels pointed to a narrower gap. So a place that symmetry doesn't fix is usually taken from those bands, and is only rough.", "The change that spin–orbit coupling makes to the gap is from HSE06 made self-consistent with it.", "In our tests on 16 gaps under 4 eV, HSE06 with the coupling was 0.2 eV narrower than measured on average, and it can be 1 eV narrower in an ionic crystal.", "Coordinates of k are in the reciprocal axes of the conventional cell."], "caution": "Some of these results are doubtful; see the notes after them.", "structure": {"cell": {"a": 10.607}, "sites": [["K", "6f", 0.1878, 0, 0.5], ["Na", "6g", 0.3316, 0.5, 0], ["Na", "8i", 0.2812, 0.2812, 0.2812], ["Mg", "1a", 0, 0, 0], ["Tl", "6h", 0.2796, 0.5, 0.5], ["Tl", "12j", 0, 0.1547, 0.2535]], "relaxed_in": "r²SCAN", "starting_structure": "a calculated one from the Materials Project"}, "values": {"band_gap_eV": 0.23, "gap_type": "indirect", "valence_top_at": "near k = (0.09, 0, 0)", "conduction_bottom_at": "X", "least_direct_gap_eV": 0.39, "least_direct_gap_at": "near k = (0.5, 0.08, 0)", "band_gap_with_spin_orbit_eV": 0.0}, "ground_state": {"method": "r²SCAN", "program": "dft", "energy_above_hull_meV_per_atom": 0, "band_gap_eV": 0.23, "band_gap_with_spin_orbit_eV": 0.0, "magnetic_order": "none"}, "notes_on_the_results": {"notes": ["At their nearest, the two edges' k-points lie 0.24 Å⁻¹ apart.", "With the coupling, any gap is under 0.05 eV.", "The remaining notes are on the crystal's structure and ground state.", "Spin–orbit coupling takes the ground state's density of states at the Fermi level from 0.00 to 0.03 per eV per atom."]}, "run_times": {"this_property": ["HSE06 single point with band energies, 7 runs (39 atoms): from 46 s (4 k-points, bands at 4 k-points) to 2.3 min (2×2×2 k-mesh, bands at 11 k-points) on 32 vCPUs (Intel Xeon), summing to 9.1 min.", "HSE06+SOC single point with band energies (39 atoms, 2×2×2 k-mesh, bands at 2 k-points): 20 min on 8 vCPUs (Intel Xeon).", "Together these used 7.5 vCPU-hours."]}}